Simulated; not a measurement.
{"formula": "Bi", "space_group": "I4/mmm", "property": "electric field gradients and quadrupole couplings", "method": {"name": "r²SCAN+rVV10", "program": "dft", "known_error": "In our tests on 74 crystals, 83 quadrupole couplings of various elements lay typically 10% from the measured ones, and within 25% four times in five, though small ones can be far off."}, "notes": ["Spin–orbit coupling is left out, which can move the gradients at and beside Bi. In our tests it moved some heavy elements' by next to nothing, and Bi's in Bi₂Se₃ by over half."], "caution": "The crystal's structure or ground state is in some doubt; see the notes after the results.", "structure": {"cell": {"a": 3.253, "c": 12.673}, "sites": [["Bi", "4e", 0, 0, 0.1202]], "relaxed_in": "r²SCAN+rVV10", "starting_structure": "a calculated one from the Open Quantum Materials Database"}, "values": {"sites": {"Bi": {"Vzz_1e21_V_per_m2": -23.5, "asymmetry": 0.0, "Vzz_axis": "along c (towards a neighbouring Bi)", "isotope": "209Bi", "quadrupole_coupling_size_MHz": 240, "highest_NQR_line_MHz": 40.0}}}, "measured": ["Measured on Bi (R-3m): quadrupole coupling 48.8 MHz (for Bi, for ²⁰⁹Bi, at 300 K, by nuclear quadrupole resonance, on a polycrystal)."], "ground_state": {"method": "r²SCAN+rVV10", "program": "dft", "energy_above_hull_meV_per_atom": 79, "magnetic_order": "none"}, "notes_on_the_results": {"notes": ["The gradients are for atoms at rest. Vzz is the tensor's principal value of largest size. A coupling is the size of eQVzz/h, for the isotope's tabulated quadrupole moment Q (Stone, IAEA, INDC(NDS)-0833, 2021, and for Bi arXiv:2503.19488). The gradients are calculated with harder PAW data than usual.", "By Löwdin's projections, Bi's p orbital along the axis of Vzz holds 1.07 electrons, and the two across it 1.01 each on average. These counts move charge from anions to cations, so they compare only between sites with like neighbours, and to about 0.03 electron. In our tests an imbalance of under 0.2 electron followed the gradient poorly.", "The remaining notes are on the crystal's structure and ground state.", "The crystal's relaxation began in space group Fmmm with 2 atoms in the primitive cell, and ended within 0.03 Å of the higher symmetry of space group I4/mmm.", "The crystal lies 79 meV per atom above another structure of this formula, a measured one (COD 9009658) in space group R-3m.", "Spin–orbit coupling takes the ground state's density of states at the Fermi level from 0.48 to 0.67 per eV per atom. So large a change may come from a sharp peak, and is then unreliable."]}, "run_times": {"this_property": ["r²SCAN+rVV10 single point with electric field gradients, 2 runs (2 atoms, 800 eV cutoff): 18 s (15,552 k-points) and 26 s (6,561 k-points) on 16 vCPUs.", "r²SCAN+rVV10 single point (2 atoms, 3,087 k-points): 29 s on 4 vCPUs (Intel Xeon).", "Together these used 14 vCPU-minutes."]}}